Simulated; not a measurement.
{"formula": "Mg10Si3O14(OH)4", "space_group": "Pnnm", "property": "relaxed structure and ground state", "method": {"name": "revPBE+D3", "program": "dft", "in_general": "The crystal is relaxed with density functional theory in a plane-wave PAW code, using revPBE+D3, with spin. That is revPBE, a GGA functional, with the D3(BJ) correction for dispersion forces. DFT starts from a learned potential's guess (PET-MAD or PET-OMat) where that lies near the starting structure, and from the starting structure too where the guess goes far. A few collinear magnetic orders are tried wherever a moment survives, and the relaxation keeps the starting symmetry unless such an order lowers it. All this is at 0 K, for perfectly ordered crystals, without zero-point energy, spin–orbit coupling or a Hubbard U."}, "structure": {"cell": {"a": 5.105, "b": 13.983, "c": 8.735}, "sites": [["Mg", "4e", 0, 0, 0.3417], ["Mg", "4f", 0, 0.5, 0.3217], ["Mg", "4g", 0.3334, 0.174, 0], ["Mg", "8h", 0.1573, 0.8232, 0.1761], ["H", "8h", 0.0797, 0.1902, 0.3985], ["Si", "2a", 0, 0, 0], ["Si", "4g", 0.0139, 0.3763, 0], ["O", "4g", 0.0083, 0.2581, 0], ["O", "4g", 0.2962, 0.5866, 0], ["O", "4g", 0.3053, 0.9207, 0], ["O", "8h", 0.0195, 0.2467, 0.3416], ["O", "8h", 0.1459, 0.0737, 0.146], ["O", "8h", 0.1676, 0.4138, 0.157]], "relaxed_in": "revPBE+D3", "starting_structure": "a published one from the Crystallography Open Database, whose coordinates are uncertain", "before_relaxation": {"space_group": "Pnn2", "cell": {"a": 5.109, "b": 14.024, "c": 8.733}, "sites": [["Mg", "2a", 0, 0, 0], ["Mg", "2a", 0, 0, 0.317], ["Mg", "2b", 0, 0.5, 0.3339], ["Mg", "2b", 0, 0.5, 0.9755], ["Mg", "4c", 0.1539, 0.176, 0.8383], ["Mg", "4c", 0.1642, 0.1775, 0.4873], ["Mg", "4c", 0.1721, 0.3269, 0.1572], ["H", "4c", 0.1, 0.8, 0.0625], ["H", "4c", 0.18, 0.73, 0.2125], ["Si", "2a", 0, 0, 0.6548], ["Si", "4c", 0.0141, 0.6234, 0.6574], ["O", "4c", 0.0048, 0.7402, 0.6555], ["O", "4c", 0.012, 0.7552, 0.0005], ["O", "4c", 0.022, 0.7505, 0.3174], ["O", "4c", 0.144, 0.924, 0.5094], ["O", "4c", 0.147, 0.9298, 0.8006], ["O", "4c", 0.153, 0.5855, 0.5026], ["O", "4c", 0.185, 0.5889, 0.8146], ["O", "4c", 0.1931, 0.5783, 0.1575], ["O", "4c", 0.2088, 0.9153, 0.1689]]}}, "values": {"volume_Å3_per_atom": 8.91, "density_g_per_cm3": 3.3, "formation_energy_eV_per_atom": -2.509, "band_gap_eV": 5.34, "least_direct_gap_eV": 5.34, "magnetic_order": "none"}, "measured": ["Measured at an unlisted temperature: a = 5.089 Å, b = 13.968 Å and c = 8.696 Å (Pacalo and Parise, American Mineralogist 77, 681, 1992; COD 9001445). That crystal was made under high pressure. The relaxed volume is 0.9% larger. In the measured cell, the relaxed fractional coordinates put every atom but H within 0.03 Å of its measured place, and every H within 0.12 Å. A measured place of H is often rough, above all where it was found with X-rays, which hardly see H and put it too near the atom that it is bonded to.", "The calculation began from the structure of COD 9007379 (Koch-Müller et al., Physics and Chemistry of Minerals, 2005)."], "notes_on_the_results": {"notes": ["Relaxed Mg₁₀Si₃O₁₄(OH)₄: space group Pnnm, 70 atoms in the primitive cell, 8.91 Å³ per atom, 3.30 g/cm³", "The crystal began in space group Pnn2 with 70 atoms in the primitive cell, and ended within 0.03 Å of this higher symmetry.", "Neighbours: Mg1, Mg2 and Mg3 have 6 O at 2.01 to 2.27 Å [MgO₆ octahedron, uneven bonds, angles 73 to 99°]. Mg4 has 6 O at 1.96 to 2.19 Å [MgO₆ octahedron, uneven bonds, angles 75 to 100°]. H has 1 O at 0.98 Å, and faces 1 O at 1.81 Å (O–H···O 178°). Si1 has 6 O (4 at 1.80 and 2 at 1.91 Å) [SiO₆ octahedron]. Si2 has 4 O (1 at 1.65, 2 at 1.66 and 1 at 1.67 Å) [SiO₄ tetrahedron]. O1 and O6 have 1 Si at 1.65 to 1.66 Å and 3 Mg at 2.03 to 2.13 Å. O2 has 1 Si at 1.67 Å and 2 Mg at 2.11 Å. O3 has 1 Si at 1.91 Å and 5 Mg (2 at 2.16, 2 at 2.19 and 1 at 2.27 Å). O4 has 1 H at 0.98 Å and 3 Mg (1 at 1.96, 1 at 1.97 and 1 at 2.01 Å). O5 has 1 Si at 1.80 Å and 4 Mg (1 at 2.10, 1 at 2.12 and 2 at 2.13 Å). The shortest Mg–Mg distance is 2.77 Å, Mg–Si 2.97 Å and Si–Si 3.46 Å.", "DFT ends in this structure both from the starting structure and from a learned potential's guess.", "Formation energy: −2.509 eV per atom, from hcp Mg (space group P6_3/mmc), H₂ molecules, Si (space group Fd-3m) and O₂ molecules.", "Magnetism: no moments survive from a start with parallel spins.", "Band gap (revPBE+D3): 5.34 eV, direct, at Γ."]}, "run_times": {"this_calculation": ["The learned potential PET-MAD, first guess at the structure, which DFT may not use (70 atoms): 20 s on 4 vCPUs (AMD EPYC).", "revPBE+D3 single point, 3 runs (70 atoms): from 16 s to 32 s (both of those: 16 k-points, spin-polarised) on 16 vCPUs (AMD EPYC), summing to 64 s.", "revPBE+D3 relaxation, 2 runs (70 atoms): 30 s (12 k-points, 10 steps) and 33 s (16 k-points, 7 steps) on 16 vCPUs (AMD EPYC).", "revPBE+D3 single point with band energies, 2 runs (70 atoms, 16 k-points): 21 s (bands at 5 k-points) and 27 s (bands at 46 k-points) on 16 vCPUs.", "s-dftd3, D3 dispersion energies at several volumes (70 atoms): 1 s on 4 vCPUs (Intel Xeon).", "Together these used 48 vCPU-minutes."]}}